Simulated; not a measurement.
{"formula": "Cu3VTe4", "space_group": "P-43m", "property": "point defect", "of": {"defect": "V on Cu's site"}, "method": {"name": "r²SCAN+rVV10 supercell at one k-point, searched from several starting structures in PBEsol, corrected for its size, and set against HSE06's band edges", "program": "VASP 6.6.1, with our DFT code for the band edges and the permittivity, and pydefect 0.10.1 for the correction", "known_error": "This sort of defect wasn't checked systematically, but donors' levels deeper than 0.1 eV were 0.4 eV from measured ones on average, and anion vacancies' 0.6 eV; formation energies were 0.5 eV off for Schottky and Frenkel pairs, nearly all in halides, and a like calculation of neutral oxygen vacancies was 0.8 eV off."}, "notes": ["Charges from +4 to −2 were calculated, in a supercell of 48 atoms whose images lie 10.1 Å apart. There, at one mean-value k-point, away from Γ, VASP relaxed 38 defect structures with PBEsol, and then, with r²SCAN+rVV10, the best at each charge that the defect held. A relaxation stops, often at its first step in the second functional, once it is predicted to gain under 4 meV more in the first or 8 meV in the second, and that gain is counted. One that runs out of steps may have up to 50 meV left. The size correction (after Kumagai and Oba) uses a static permittivity of 11.4.", "The remaining notes are on the crystal's structure and ground state.", "r²SCAN+rVV10 puts Cu's and Ag's filled d levels too high, so such a compound's gap is typically 0.6 to 1.1 eV too narrow, and can close."], "caution": "Some of these results are doubtful; see the notes after them.", "values": {"host_band_gap_eV": 1.1, "stable_charges": [1, 0, -1, -2], "transition_levels": [{"charges": "+1/0", "above_valence_band_eV": 0.43, "below_conduction_band_eV": 0.67}, {"charges": "0/-1", "above_valence_band_eV": 0.8, "below_conduction_band_eV": 0.29}, {"charges": "-1/-2", "above_valence_band_eV": 1.05, "below_conduction_band_eV": 0.05}], "formation_energy_with_fermi_level_at_valence_band_top_eV": {"+2": 1.26, "+1": 0.94, "0": 1.37, "-1": 2.17, "-2": 3.22}, "formation_energy_with_fermi_level_in_mid_gap_eV": 1.37, "growth_for_these_energies": {"favours_the_defect": "most", "chemical_potentials_from_elements_at_0_K_eV": {"V": -1.07, "Cu": 0.0}, "in_equilibrium_with": ["elemental Cu", "solid VTe₂ (structure by analogy)"]}, "opposite_growth": {"chemical_potentials_from_elements_at_0_K_eV": {"V": -1.79, "Cu": -0.13}, "in_equilibrium_with": ["solid CuTe from the Materials Project"], "adds_to_formation_energy_eV": 0.59}, "unpaired_electrons": {"+1": 3, "0": 4, "-1": null, "-2": 2}, "capture_of_a_carrier": {"charge_before": 1, "captures": "electron", "zero_phonon_line_eV": 0.67, "relaxation_energy_eV": 0.03, "mean_phonon_energy_meV": null, "huang_rhys_factor": null, "classical_barrier_to_nonradiative_capture_eV": null, "emission_peak_if_radiative_eV": 0.63, "emission_width_at_300_K_eV": 0.09}}, "structure": {"cell": {"a": 5.846}, "sites": [["Cu", "3c", 0, 0.5, 0.5], ["V", "1b", 0.5, 0.5, 0.5], ["Te", "4e", 0.2467, 0.2467, 0.2467]], "relaxed_in": "r²SCAN+rVV10", "starting_structure": "a calculated one from the Materials Project"}, "ground_state": {"method": "r²SCAN+rVV10", "program": "our DFT code", "energy_above_hull_meV_per_atom": 0, "magnetic_order": "none"}, "notes_on_the_results": {"notes": ["Aligned by the mean electrostatic potential, HSE06's valence-band top lies 0.32 eV below r²SCAN+rVV10's, and its conduction-band bottom 0.05 eV above r²SCAN+rVV10's, whose gap is 0.72 eV with the supercell's settings. These values leave out spin–orbit coupling, which narrows the ground state's gap by 0.09 eV. Unless it is said below, a deep level stays put while those edges move, so its depth changes by that edge's shift.", "At a charge of +1, with three unpaired electrons and 73% of the atoms' spin on three V, it has 4 Te at 2.62 Å and 2 V at 3.04 Å, where Cu had 4 Te at 2.54 Å and 2 V at 2.92 Å. At a charge of 0, with four unpaired electrons and 72% of the atoms' spin on three V, it has 4 Te at 2.63 Å and 2 V at 3.04 Å, where Cu had 4 Te at 2.54 Å and 2 V at 2.92 Å. At a charge of −1, with three unpaired electrons and 80% of the atoms' spin on three V, it has 4 Te at 2.64 Å and 2 V at 2.81 to 3.09 Å, where Cu had 4 Te at 2.54 Å and 2 V at 2.92 Å. At a charge of −2, with two unpaired electrons and 83% of the atoms' spin on five V, it has 4 Te at 2.62 to 2.65 Å and 2 V at 2.94 Å, where Cu had 4 Te at 2.54 Å and 2 V at 2.92 Å.", "At a charge of +1 the defect can capture an electron from the conduction-band bottom, which frees 0.67 eV. The atoms then move, by 1.4 amu^½ Å in mass-weighted distance, and give 0.03 eV to phonons, so the emission peaks at 0.63 eV. They relax too little within the cell for the phonons' energy to be told from noise, but by a classical estimate the band is 0.09 eV wide at half its height at 300 K. As it came, that energy is 20 meV, for a Huang–Rhys factor of 1.6, which is only for information. The two states' parabolas cross 3.2 eV up, which is the classical barrier to capture without light. Any error in HSE06's gap passes into these energies. This isn't the light of a transition within V's own d or f shells, which wasn't calculated. With so little relaxation the barrier can't be told from noise either. In our tests in GaN, this method's emission peaks were 0.15 to 0.9 eV too low.", "Where V has a partly filled d or f shell, its levels are less sure, since r²SCAN misplaces such a shell. The spin isn't settled, since with five unpaired electrons the charge of −1 lies only about 0.01 eV higher than with three. That near the conduction-band bottom, and at so high a charge, (−1/−2) may not lie in the gap at all, given the error of the correction for the cell's size.", "At a charge of +2, where it isn't stable, the last carriers may be the band's own, which only so small a cell holds near the defect. The level (−1/−2) lies inside r²SCAN's own conduction band, and would leave the gap if it moved with that edge to HSE06's. Only the nearest neighbours are listed, so longer bonds may be left out."]}, "run_times": {"this_property": ["Our DFT code, r²SCAN single point, 2 runs (8 atoms): 5 s (54 k-points) and 9 s (256 k-points) on 4 vCPUs (Intel Xeon).", "Our DFT code, r²SCAN single point with band energies (8 atoms, 108 k-points, bands at 51 k-points): 8 s on 16 vCPUs (Intel Xeon).", "Our DFT code, r²SCAN single point with band energies, 2 runs (8 atoms): 7 s (108 k-points, bands at 44 k-points) and 7 s (5×5×5 k-mesh, bands at 4 k-points) on 4 vCPUs.", "Our DFT code, HSE06 single point with band energies (8 atoms, 5×5×5 k-mesh, bands at 4 k-points): 96 s on 16 vCPUs (AMD EPYC).", "Our DFT code, HSE06 single point (8 atoms, 5×5×5 k-mesh): 23 s on 16 vCPUs (AMD EPYC).", "Our DFT code, r²SCAN DFPT Γ-point phonons, permittivity and Born charges with their ground state (8 atoms, 108 k-points, further k-points of its own for the field's response): 1.8 min on 4 vCPUs (Intel Xeon 6975P-C).", "pydefect, finite-size charge corrections, 43 runs: 2 to 3 s each on 4 vCPUs, summing to 98 s.", "Its runs, timed or not, include those on the perfect crystal, and any on an element, but not those behind its hull of competing phases."]}}